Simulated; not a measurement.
{"formula": "Sr2Ag5Zn2", "space_group": "P4/mmm", "property": "optical response and colour of a metal", "method": {"name": "r²SCAN", "program": "dft", "known_error": "In our tests on 21 metals, its reflectance near 633 nm missed the measured one by 4 percentage points in the median, but by 19 to 28 in copper, TiN and AuAl₂, and in an earlier test by 38 in VN."}, "notes": ["The spectrum is that of independent particles, without local fields or spin–orbit coupling. The free electrons' damping isn't calculated, but taken as 0.1 eV. The transitions between bands are smeared by 0.1 eV, and their lifetimes, which would smooth peaks and dips, are left out.", "A reflectance is a flat surface's at normal incidence, and the colour is that of its mirror reflection in daylight. They and ε are means over polarisations. The film is free-standing and has that mean ε, and the sunlight is AM1.5G. The sphere is far smaller than the wavelength, and a value for a range is a mean over photon energy.", "r²SCAN puts the filled d bands of Ag too high, so any transitions from them begin too low, in a true metal by some tenths of an eV.", "The lowest plasmon is taken as the first energy at which ε₁ rises through zero with an ε₂ under 2, or under 5 if that zero is sharp. The strongest peak of energy loss can lie far higher."], "values": {"unscreened_plasma_energy_of_free_electrons_eV": 5.43, "least_unscreened_plasma_energy_over_polarisations_eV": 4.84, "polarisation_of_plasmon_and_onset": "across c", "lowest_plasmon_eV": 4.28, "interband_onset_eV": null, "width_of_clear_window_above_plasmon_eV": 0.0, "reflectance_percent": {"450 nm": 76, "550 nm": 79, "633 nm": 78, "650 nm": 78}, "permittivity_at_633_nm": {"ε1": -17, "ε2": 11}, "interband_ε2": {"0.5 eV": 100, "0.75 eV": 60, "1 eV": 28, "1.25 eV": 18, "1.5 eV": 19, "2 eV": 10, "3 eV": 2.9, "5 eV": 3.9}, "plasmonic_quality_−ε1/ε2_at_633_nm": 1.5, "colour_CIELAB": {"L*": 91, "a*": -1, "b*": 2, "C*": 2}, "sunlight_absorbed_by_an_opaque_piece_percent": 21, "daylight_through_a_10_nm_film_percent": 36, "width_of_hyperbolic_range_eV": 0.0, "absorption_of_a_small_sphere_in_water_um2_per_um3": {"400 to 700 nm": 25, "700 to 1350 nm": 3.6}, "mean_interband_ε2_from_800_to_2500_nm": 41}, "structure": {"cell": {"a": 4.576, "c": 9.47}, "sites": [["Sr", "1a", 0, 0, 0], ["Sr", "1b", 0, 0, 0.5], ["Ag", "1c", 0.5, 0.5, 0], ["Ag", "4i", 0, 0.5, 0.229], ["Zn", "2h", 0.5, 0.5, 0.3657]], "relaxed_in": "r²SCAN", "starting_structure": "a calculated one from the Alexandria database"}, "ground_state": {"method": "r²SCAN", "program": "dft", "energy_above_hull_meV_per_atom": 100, "magnetic_order": "none"}, "notes_on_the_results": {"notes": ["The free electrons' plasma energy is 5.43 eV (5.7 across c and 4.8 along c). The plasmon is given for light polarised across c, where the crystal conducts best. With the transitions between bands, the lowest plasmon lies at 4.28 eV, where that polarisation's ε₁ rises through zero and ε₂, with the free electrons' part, is 2.0. By axis, the lowest plasmons are: 4.28 eV across c and 4.32 eV along c.", "Up to 8 eV, the mean ε₂ of the transitions between bands has a local peak of 3.9 at 5.0 eV. For light polarised across c, the ε₂ of the transitions between bands is already over 1 at 0.3 eV, the lowest energy that is looked at, so no onset is given. It is over 1 at the plasmon, so no clear window, in which it would stay under 1, opens there.", "Between 0.5 and 5 eV, a small sphere of it in water absorbs with its most prominent peak at 3.49 eV, where its cross-section for each volume is 174 μm² per μm³ and ε is −3.3 + 2.1i. The sphere's plasmon needs ε₁ near −3.5 and a small ε₂.", "From 5.10 eV to 5.76 eV, ε₁ is negative for one polarisation and positive for another, and that is the widest of several such stretches. But to count as hyperbolic it has to be larger in size than ε₂ in both, and no such range is 0.05 eV wide. Within that stretch it comes nearest at 5.60 eV, where ε is −0.31 + 3.4i across c and 0.13 + 3.4i along c."]}, "run_times": {"this_property": ["r²SCAN single point with independent-particle optics (9 atoms, 294 k-points, 147-point k-mesh for the optics, 139 bands, k·p interpolation between the k-points): 96 s on 4 vCPUs (Intel Xeon)."]}}